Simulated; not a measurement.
{"formula": "NiPdAu", "space_group": "P4/nmm", "property": "plasma frequency and Fermi velocity", "method": {"name": "r²SCAN", "program": "The DFT code and BoltzTraP2 26.3.1", "known_error": "In our tests on 28 metals, its plasma frequencies missed the measured ones by 13% in the median and were mostly too high, most of all in the magnets Fe and FeSn, at 1.7 and 2.6 times the measured."}, "notes": ["BoltzTraP2 interpolated the bands from 225 irreducible k-points. The sums over the Fermi surface are at 300 K, without spin–orbit coupling. The plasma frequency is Drude's, unscreened. All electrons are taken to have one mean free path λ, which isn't calculated. Correlations that make electrons heavier are left out.", "These are the figures of the magnetic order that is given, and can change much with that order.", "The remaining notes are on the crystal's structure and ground state.", "r²SCAN can give a metal moments that are too large, or that the real one lacks, and can choose the wrong order."], "caution": "The crystal's structure or ground state is in some doubt; see the notes after the results.", "structure": {"origin_choice": 2, "cell": {"a": 2.8, "c": 11.014}, "sites": [["Ni", "2c", 0.25, 0.25, 0.061], ["Pd", "2c", 0.25, 0.25, 0.7877], ["Au", "2c", 0.25, 0.25, 0.4001]], "relaxed_in": "r²SCAN", "starting_structure": "a calculated one from the Alexandria database"}, "values": {"plasma_frequency_eV": 6.31, "rms_fermi_velocity_1e5_m_per_s": 6.54, "resistivity_times_mean_free_path_1e-16_ohm_m2": 9.24, "lowest_plasma_frequency_eV": 5.91, "highest_plasma_frequency_eV": 6.5, "resistivity_times_mean_free_path_along_best_axis_1e-16_ohm_m2": 8.35, "resistivity_times_mean_free_path_along_worst_axis_1e-16_ohm_m2": 11.8, "spin_polarisation_of_current_percent": 30}, "ground_state": {"method": "r²SCAN", "program": "dft", "energy_above_hull_meV_per_atom": 61, "magnetic_order": "ferromagnetic", "kind_of_order_is_decided_in_this_method": false}, "notes_on_the_results": {"notes": ["The plasma frequency is 6.50 eV in the ab plane and 5.91 along c, with a root mean square of 6.31.", "The resistivity times λ is 8.35 × 10⁻¹⁶ Ω m² in the ab plane and 11.8 along c, with a harmonic mean of 9.24.", "The mean plasma frequency is 5.08 eV for the majority spin and 3.74 eV for the minority spin, which add in squares. In these sums the two spins have 0.14 and 0.37 states per eV and atom, with root-mean-square velocities of 9.91 and 4.58 × 10⁵ m/s. With one relaxation time, the current's spin polarisation is 30%, in favour of the majority spin.", "The remaining notes are on the crystal's structure and ground state.", "The magnetic order is undecided, since the lowest states are too close to rank with confidence."]}, "run_times": {"this_property": ["r²SCAN single point with band energies, 3 runs (6 atoms, 1,296 k-points, spin-polarised): from 24 s (bands at 98 k-points) to 41 s (bands at 320 k-points) on 16 vCPUs (Intel Xeon), summing to 93 s.", "BoltzTraP2, band interpolation and Boltzmann transport, 2 runs (6 atoms, 20 bands): 40 s (225 irreducible k-points) and 42 s (98 irreducible k-points) on 4 vCPUs (Intel Xeon).", "Together these used 30 vCPU-minutes."]}}